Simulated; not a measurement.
{"formula": "Rb2K3NaF6", "space_group": "C2/m", "property": "spin–orbit splittings at the band edges", "method": {"name": "r²SCAN with spin–orbit coupling", "program": "dft", "known_error": "In our tests on 11 semiconductors with no atom heavier than tellurium, r²SCAN's split-off energies were typically 5% under the measured ones (in Carrier and Wei, arXiv:cond-mat/0403409), while its gaps are usually too narrow, and its spin splittings have had only one test against measurement (Sakano et al., arXiv:1205.3005)."}, "notes": ["The bands, and so the gap, were made self-consistent with spin–orbit coupling, with no atom moved.", "The crystal has an inversion, which with time reversal keeps every level twofold, so no band's spins are split.", "Coordinates of k are in the reciprocal axes of the conventional cell.", "The remaining notes are on the crystal's structure and ground state.", "The gap of a halide in r²SCAN is typically 25 to 35% too narrow, by our tests."], "values": {"r²SCAN_gap_without_the_coupling_eV": 6.61, "r²SCAN_gap_with_the_coupling_eV": 6.6, "valence_top_at": "near k = (0.01, 0.96, 0)", "conduction_bottom_at": "Γ", "valence_spin_splitting_meV": 0, "valence_spin_splitting_coefficient_α_eV_Å": 0, "conduction_spin_splitting_meV": 0, "conduction_spin_splitting_coefficient_α_eV_Å": 0}, "structure": {"cell": {"a": 6.572, "b": 11.363, "c": 6.473, "beta": 109.8}, "sites": [["Rb", "4g", 0, 0.1673, 0], ["K", "2c", 0, 0, 0.5], ["K", "4h", 0, 0.3346, 0.5], ["Na", "2b", 0, 0.5, 0], ["F", "4i", 0.2836, 0, 0.2377], ["F", "8j", 0.2372, 0.3474, 0.2516]], "relaxed_in": "r²SCAN", "starting_structure": "a calculated one from the Alexandria database"}, "ground_state": {"method": "r²SCAN", "program": "dft", "energy_above_hull_meV_per_atom": 39, "magnetic_order": "none"}, "notes_on_the_results": {"notes": ["Without the coupling, neither edge is a threefold level that lies clear of the other bands, so no split-off energy is given."]}, "run_times": {"this_property": ["r²SCAN+SOC single point with band energies (12 atoms, 36 k-points, with a search for the band edges over many further k-points): 6 s on 16 vCPUs (AMD EPYC)."]}}